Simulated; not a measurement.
{"material": "amorphous Hf₃₈Ba₃₇Zr₂₅ oxide", "nominal_atomic_percent": {"Ba": 14.07, "Hf": 14.45, "O": 61.98, "Zr": 9.51}, "how_its_cells_were_made": "The learned potential PET-MAD-S 1.6 cooled 6 melts of about 100 atoms (starting temperature 4400 to 4500 K) at 98 to 99 K/ps, with its pressure corrected to DFT's, to 45% of their starting temperature, and then to 300 K in a few ps. VASP, in r²SCAN+rVV10 without spin, then relaxed each glass's atoms and volume at 0 K. Springs kept the hot anions from pairing. So fast a quench leaves more disorder than a real glass has, and the composition may really crystallise or unmix.", "cell": "Number 4 of 6. One cell's values scatter about the glass's.", "atoms_in_the_cell": {"Ba": 14, "Hf": 14, "O": 62, "Zr": 10}, "structure": {"method": "A learned potential's quench, last relaxed in r²SCAN+rVV10 by our DFT code.", "cubic_cell_side_angstrom": 11.82, "positions_angstrom": {"Ba": [[3.92, 10.34, 4.11], [1.07, 11.29, 0.76], [10.14, 6.14, 3.84], [4.07, 1.56, 6.14], [6.83, 1.99, 8.72], [3.09, 1.46, 10.48], [10.68, 7.85, 0.27], [9.4, 11.58, 7.23], [2.51, 9.64, 8.38], [6.55, 4.18, 5.05], [9.57, 7.75, 7.93], [6.91, 1.08, 0.7], [6.57, 7.59, 1.67], [0.37, 2.63, 7.32]], "Hf": [[9.69, 11.1, 10.67], [4.0, 6.79, 6.13], [3.69, 9.12, 0.22], [10.74, 1.99, 10.96], [10.13, 2.66, 3.9], [3.72, 4.23, 8.35], [5.09, 7.13, 9.82], [5.89, 9.86, 6.98], [11.67, 5.21, 9.64], [7.13, 0.59, 4.17], [0.94, 6.09, 6.74], [4.0, 5.4, 2.77], [1.58, 7.56, 2.45], [0.5, 3.95, 1.1]], "O": [[0.68, 2.15, 0.21], [11.05, 3.27, 9.46], [5.57, 8.63, 11.23], [6.56, 5.95, 10.75], [5.58, 0.4, 10.43], [3.21, 10.69, 11.01], [7.02, 11.04, 8.31], [2.34, 7.59, 6.86], [11.6, 7.57, 5.82], [8.27, 10.84, 3.17], [4.81, 3.25, 9.79], [4.6, 9.6, 1.87], [8.61, 1.55, 3.11], [0.56, 7.03, 10.31], [11.26, 1.33, 2.67], [9.99, 9.77, 5.38], [4.08, 3.6, 3.88], [10.36, 3.85, 0.27], [1.05, 10.95, 5.55], [2.32, 3.73, 2.16], [1.72, 8.66, 0.72], [5.16, 3.61, 7.12], [5.43, 1.14, 3.3], [7.23, 1.55, 5.83], [9.53, 0.93, 0.49], [11.53, 10.78, 3.23], [11.53, 8.08, 2.94], [2.75, 5.03, 6.04], [2.76, 2.48, 8.12], [0.7, 6.07, 1.21], [2.17, 6.0, 3.63], [1.65, 5.06, 8.45], [4.92, 6.24, 4.28], [1.32, 4.56, 11.08], [4.7, 6.23, 7.94], [0.19, 4.62, 5.55], [3.4, 6.82, 1.33], [11.1, 5.78, 7.84], [1.78, 2.2, 4.97], [11.6, 0.2, 10.47], [7.28, 3.41, 11.34], [5.43, 8.86, 8.71], [8.76, 6.2, 1.17], [9.21, 1.01, 9.67], [5.54, 5.01, 1.58], [10.39, 10.34, 0.68], [4.52, 2.48, 0.73], [4.8, 8.56, 5.87], [7.65, 8.79, 6.59], [8.99, 4.04, 4.62], [9.76, 5.97, 10.21], [2.01, 8.8, 3.93], [2.42, 0.6, 2.86], [3.26, 7.89, 10.31], [3.93, 5.49, 10.54], [11.6, 3.92, 3.09], [10.87, 1.46, 5.32], [6.54, 10.7, 5.1], [9.99, 9.86, 9.2], [8.06, 7.69, 3.75], [7.78, 10.57, 11.25], [4.28, 11.06, 7.13]], "Zr": [[1.68, 4.12, 4.34], [6.21, 10.43, 10.07], [2.13, 6.41, 11.36], [9.91, 11.64, 2.2], [8.67, 4.99, 11.53], [0.11, 9.23, 4.68], [3.72, 2.13, 2.5], [0.69, 0.57, 4.2], [8.17, 9.31, 4.72], [5.43, 4.26, 11.47]]}}, "density": {"method": "The volume that VASP's r²SCAN+rVV10 gave after the learned potential's quench.", "known_error": "It was 4% from the measured density (root mean square) in 45 oxide glasses and dense films.", "g_per_cm3": 6.36}, "thermal_conductivity": {"method": "Calculated by the harmonic theory of Allen and Feldman, in r²SCAN+rVV10 without spin, by our plane-wave PAW DFT code. That relaxed the cell's atoms again at its volume, to 0.003 eV/Å, and found its force constants by perturbation theory, at 500 eV and Γ. They were interpolated to 4×4×4 wavevectors, with the long-ranged forces of the Born charges. A mode's diffusivity sums its couplings to the others by the heat flux, and we gave that sum's delta function a Gaussian's standard deviation of 0.93 meV, which is four spacings of the lower half of the modes. The modes have Bose–Einstein statistics, and the structure is frozen at every temperature. Anharmonicity, the long free paths of sound waves, any electrons' heat and a film's interfaces are left out.", "known_error": "It usually reads low, and it failed its check on films. For about 55 bulk oxide glasses at room temperature, it gave a median 0.8 of the measured value, and 0.65 to 1.1 for eight in ten. About a quarter of those were measured as diffusivities, which we multiplied by our own heat capacities. For 19 oxide and nitride films the median was 0.8 too, but that range was 0.5 to 1.6, and it predicted the changes between one laboratory's films no better than assuming none. In–Zn and In–Ga–Zn oxides read 0.45 to 0.75, and no oxide of Hf or Zr could be checked. Other temperatures are nearly unchecked, and the cold values can be much lower still, as Si₃N₄'s was at 100 K.", "at_300_k_w_per_m_k": 0.581, "along_x_y_and_z_at_300_k_w_per_m_k": [0.556, 0.618, 0.568], "by_temperature_w_per_m_k": {"100 K": 0.315, "150 K": 0.416, "200 K": 0.49, "250 K": 0.543, "300 K": 0.581, "400 K": 0.627, "500 K": 0.652, "600 K": 0.667}}, "dielectric_response": {"method": "Perturbation theory in r²SCAN+rVV10 by our DFT code, on a shifted 2×2×2 mesh, with the ions' part from the harmonic modes at Γ. One soft mode can dominate that part in a cell.", "known_error": "These weren't themselves checked against measurements. In 356 oxide cells both constants were a median 2% above those of a method in VASP, whose static constant erred by about 25% against measured oxides. That one was 1.6 to 1.8 times too high for five of nine films with much La or Zr, and only 0.4 to 0.6 of the four highest measured constants, those of Nb₂O₅, SrTa₂O₆, LaLuO₃ and a bismuth borate.", "electronic_dielectric_constant": 3.71, "static_dielectric_constant": 17.4, "mean_born_charges_e": {"Ba": 2.76, "Hf": 4.53, "O": -2.38, "Zr": 4.56}}, "run_times": ["r²SCAN+rVV10 relaxation, perturbation theory with a field and Allen–Feldman sums in our DFT code (100 atoms): 966 s on 16 vCPUs (AMD EPYC)."]}